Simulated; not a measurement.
{"formula": "NaCa2Si3O8(OH)", "space_group": "P-1", "property": "point defect", "of": {"defect": "N on O's site", "site": ["O", "2i", 0.2256, 0.5895, 0.6022]}, "method": {"name": "HSE06 supercell at one k-point, with the atoms held where r²SCAN left them after a search in PBEsol, and corrected for its size, with a higher spin's energy counted from its closed shell's by a second code", "program": "VASP 6.6.1, with our DFT code for the band gap and the permittivities, our DFT code for the energy of a higher spin against its closed shell, and pydefect 0.10.1 for the correction", "known_error": "Only two deep acceptors' levels were checked, which were 0.06 and 0.13 eV deeper than measured. None of those checks against measurement had a state whose energy was counted from its closed shell's by a second code, as one is here."}, "notes": ["The remaining notes are on the crystal's structure and ground state.", "The gap in r²SCAN is typically 20 to 30% too narrow, by our tests."], "caution": "Some of these results are doubtful; see the notes after them.", "structure": {"cell": {"a": 7.027, "b": 7.033, "c": 7.971, "alpha": 102.44, "beta": 95.27, "gamma": 90.71}, "sites": [["Na", "2i", 0.1579, 0.2444, 0.4459], ["Ca", "2i", 0.3572, 0.9049, 0.1441], ["Ca", "2i", 0.3588, 0.4159, 0.1528], ["H", "2i", 0.032, 0.1354, 0.1639], ["Si", "2i", 0.1536, 0.5466, 0.784], ["Si", "2i", 0.1637, 0.0989, 0.7797], ["Si", "2i", 0.3552, 0.7645, 0.5486], ["O", "2i", 0.0405, 0.9946, 0.1858], ["O", "2i", 0.0431, 0.3464, 0.1808], ["O", "2i", 0.1137, 0.3085, 0.7346], ["O", "2i", 0.2256, 0.5895, 0.6022], ["O", "2i", 0.2263, 0.9644, 0.5986], ["O", "2i", 0.3224, 0.6038, 0.9388], ["O", "2i", 0.3267, 0.1125, 0.936], ["O", "2i", 0.3746, 0.7132, 0.3458], ["O", "2i", 0.4461, 0.2028, 0.3296]], "relaxed_in": "r²SCAN", "starting_structure": "a measured one from the Crystallography Open Database"}, "values": {"host_band_gap_eV": 6.76, "stable_charges": null, "transition_levels": [{"charges": "+1/0", "above_valence_band_eV": null, "below_conduction_band_eV": null}, {"charges": "0/-1", "above_valence_band_eV": 2.8, "below_conduction_band_eV": 3.96}]}, "ground_state": {"method": "r²SCAN", "program": "our DFT code", "energy_above_hull_meV_per_atom": 0, "magnetic_order": "none"}, "notes_on_the_results": {"notes": ["Charges from +1 to −1 were calculated, in a supercell of 96 atoms whose images lie 10.0 Å apart. There, at one mean-value k-point, away from Γ, VASP relaxed eleven defect structures with PBEsol, and then, with r²SCAN, the best at each charge that the defect held. A relaxation stops, often at its first step in the second functional, once it is predicted to gain under 4 meV more in the first or 8 meV in the second, and that gain is counted. One that runs out of steps may have up to 50 meV left. The size correction (after Kumagai and Oba) uses a static permittivity of 5.9 to 8.0 by axis. Of three sites it is on the one that is lowest at a charge of −1, by 0.11 and 1.15 eV in PBEsol. Its other charges were started only there, and on another site its levels may differ. Of the nine sites that O has, only three were calculated.", "VASP then ran HSE06 on three of the defect's structures and on the perfect cell, with the atoms held. Those are the states that were stable in r²SCAN or might become so, and the hybrid hasn't tested any other charge. The valence-band top is the perfect cell's highest level, moved by r²SCAN's step from its k-point to the true top, and the gap of 6.8 eV is HSE06's by our DFT code.", "The level (0/−1) lies 2.80 eV above the valence-band top and 3.96 eV below the conduction-band bottom.", "At a charge of −1, it has 2 Si at 1.67 Å and 1 Na at 2.39 Å, where O had 2 Si at 1.67 Å and 1 Na at 2.50 Å. At a charge of 0, with one unpaired electron and 76% of the atoms' spin on one N, it has 2 Si at 1.73 Å and 1 Na at 2.48 Å, where O had 2 Si at 1.67 Å and 1 Na at 2.50 Å. At a charge of +1, with two unpaired electrons and 70% of the atoms' spin on one N, it has 2 Si at 1.79 Å, where O had 2 Si at 1.67 Å and 1 Na at 2.50 Å (of which 1 Na is now 2.82 Å away).", "Where a closed shell's last filled and first empty orbitals lay close in energy and were at least partly localised, our DFT code relaxed it in r²SCAN both without spin and as a triplet. For the charge of +1, where they lay 0.15 eV apart, the triplet was then relaxed in VASP too, and there it lies 0.72 eV lower than the closed shell, and so takes its place. Our DFT code then ran HSE06 on both spins, each held at its own structure in r²SCAN. The higher spin's energy is VASP's for the closed shell plus our DFT code's difference, and its atoms' spins are our DFT code's, by Hirshfeld's partition. In HSE06 the triplet at +1 is 1.05 eV lower than the closed shell, and takes its place. No state with opposed spins and no net moment was sought.", "Each charge's spin was chosen at a k-point that splits degenerate levels, and in PBEsol unless another came close there or a triplet was run as above, so a higher one may be the true one. Only the nearest neighbours are listed, so longer bonds may be left out.", "In the study in r²SCAN, the last hole at a charge of +1 is bound hardly more deeply, if at all, than one that traps itself in the perfect crystal, which gains 1.15 eV with its self-interaction avoided. So it may belong or pass to the host, and that charge may not be stable. HSE06 often makes so wide a gap too narrow, by a few tenths of an eV or, in the widest, by over 2 eV, so levels may lie further from one edge or both than is given, and one just inside the true gap may be missed.", "With two or more holes, this defect may have a lower structure than the search found, since the atoms around it can then bond or move in more ways than were tried. So the values that this is likeliest to change aren't given, and the others are for the structures that were found."]}, "run_times": {"this_property": ["Our DFT code, r²SCAN single point (32 atoms, 24 k-points): 13 s on 4 vCPUs (Intel Xeon 6975P-C).", "Our DFT code, HSE06 single point with band energies (32 atoms, 18 k-points, bands at 3 k-points): 2.7 min on 16 vCPUs (AMD EPYC).", "Our DFT code, r²SCAN single point with band energies (32 atoms, 48 k-points, bands at 4 k-points): 10 s on 16 vCPUs (AMD EPYC).", "Our DFT code, r²SCAN DFPT Γ-point phonons, permittivity and Born charges with their ground state (32 atoms, 24 k-points, further k-points of its own for the field's response): 69 s on 16 vCPUs (AMD EPYC).", "pydefect, finite-size charge corrections, 15 runs: 2 to 4 s each on 4 vCPUs (AMD EPYC), summing to 39 s.", "Our DFT code, r²SCAN relaxation of a supercell's atoms, to compare its spins, 2 runs (96 atoms, 1 k-point): 97 s (3 steps) and 5.0 min (spin-polarised, 6 steps) on 4 vCPUs (Intel Xeon).", "Our DFT code, HSE06 single point of a supercell, to compare its spins, 2 runs (96 atoms, 1 k-point): 4.7 min (spin-polarised) and 26 min on 4 vCPUs (Intel Xeon).", "Its runs, timed or not, include those on the perfect crystal, and the semilocal search for the defect's structures."]}}